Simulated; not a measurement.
{"formula": "Li5SbO5", "space_group": "C2/m", "property": "Mössbauer parameters", "of": {"nucleus": "121Sb"}, "method": {"name": "r²SCAN", "program": "dft", "known_error": "In our tests its isomer shifts missed 16 measured ones by 0.5 mm/s on average, and its quadrupole couplings missed 83 measured ones of various elements, three of them Sb's, by 10% in the median."}, "notes": ["The parameters are for atoms at rest. Velocities are for the γ ray of 37.13 keV. The coupling is eQVzz, for the ground level's tabulated quadrupole moment Q of −543 mb (Stone, IAEA, INDC(NDS)-0833, 2021).", "The isomer shift is against InSb, from the density at the nucleus by a straight line that is fitted to the measured shifts of 16 sites. In our tests that line put InSb itself at +0.47 mm/s, and not at zero. How well it ranks similar crystals hasn't been tested.", "Spin–orbit coupling is left out, which can move the gradients at and beside Sb. In our tests it moved some heavy elements' by next to nothing, and Bi's in Bi₂Se₃ by over half.", "The remaining notes are on the crystal's structure and ground state.", "The gap in r²SCAN is typically 20 to 30% too narrow, by our tests."], "structure": {"cell": {"a": 9.676, "b": 4.006, "c": 5.794, "beta": 108.88}, "sites": [["Li", "2a", 0, 0, 0], ["Li", "4i", 0.2867, 0, 0.1555], ["Li", "4i", 0.3108, 0, 0.6401], ["Sb", "2c", 0, 0, 0.5], ["O", "2d", 0, 0.5, 0.5], ["O", "4i", 0.1446, 0, 0.3264], ["O", "4i", 0.1571, 0, 0.8174]], "relaxed_in": "r²SCAN", "starting_structure": "a measured one from the Crystallography Open Database"}, "values": {"sites": {"Sb": {"isomer_shift_mm_per_s": 8.34, "quadrupole_coupling_mm_per_s": -7.14, "Vzz_1e21_V_per_m2": 16.3, "asymmetry": 0.1, "Vzz_axis": "along b (towards a neighbouring O)"}}}, "ground_state": {"method": "r²SCAN", "program": "dft", "energy_above_hull_meV_per_atom": 0, "magnetic_order": "none"}, "notes_on_the_results": {"notes": ["By Löwdin's projections, Sb's valence shell holds 0.96 s and 1.85 p electrons, of which the p orbital along the axis of Vzz holds 0.60 electrons, and the two across it 0.62 each on average. These counts move charge from anions to cations, so they compare only between sites with like neighbours, and to about 0.03 electron. In our tests an imbalance of under 0.2 electron followed the gradient poorly. In a few test crystals an s electron was worth about −19 mm/s of shift, and a p electron +1."]}, "run_times": {"this_property": ["r²SCAN single point with electric field gradients (11 atoms, 392 k-points): 11 s on 4 vCPUs (AMD EPYC).", "r²SCAN single point (11 atoms, 392 k-points): 13 s on 4 vCPUs (AMD EPYC).", "Together these used 96 vCPU-seconds."]}}